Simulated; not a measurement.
{"formula": "Ca3SeF3", "space_group": "R-3", "property": "orbital make-up of the electronic states", "method": {"name": "r²SCAN, with Löwdin's projections of the states", "program": "our DFT code", "known_error": "In our tests on 61 crystals, our DFT code and VASP agreed within 0.05 eV on a centre and 1 point on a share nine times in ten, but another choice of orbitals often changes a share by 10 to 60% of itself, and typically moves a centre by 0.1 eV, or by 0.3 for an early metal's d and 0.7 for a metal's p."}, "notes": ["Our DFT code projects the states on free atoms' orbitals, made orthogonal by Löwdin's method, and our own script averages over energy, so counts and shares are approximate.", "A shell's centre is the mean energy of the middle 80% of its filled states, over all its element's atoms, and its marks are the means around their 10% and 90% points. Its count includes its share of the bonds, so a formally empty shell has one too.", "What a shell has below the lowest energy that is counted, as in the 2s bands of N, O and F, is left out, so its count can be short.", "Energies are from the valence-band top, and states are counted down to −12 eV. A shell may have gaps between its marks, so its centre is a mean and needn't be a level. Weight in a distant band can pull a mark far out, and the centre too.", "The shares of the highest filled and the lowest empty state are means over any states that are degenerate with them. Those within 0.3 eV can differ, since a flatter band nearby can outweigh that state.", "The empty d shell of Ca is projected on for the shares, and not for the counts.", "The d shell of Ca is wide enough to take in part of the neighbours' states, so its weight in the filled states can be too high.", "These states are calculated without spin–orbit coupling, which would split Se 4p.", "The remaining notes are on the crystal's structure and ground state.", "The gap in r²SCAN is typically 20 to 30% too narrow, by our tests."], "caution": "Some of these results are doubtful; see the notes after them.", "values": {"filled_shells": {"Se 4p": {"electrons_per_atom": 5.4, "centre_eV": -3.66, "lower_mark_eV": -4.3, "upper_mark_eV": -2.9}, "F 2p": {"electrons_per_atom": 5.8, "centre_eV": -7.51, "lower_mark_eV": -8.1, "upper_mark_eV": -7.0}}, "shares_within_0.3_eV_of_the_valence_band_top_percent": {"Ca 3d": 45, "Se 4p": 4, "F 2p": 3, "the rest": 48}, "shares_within_0.3_eV_of_the_conduction_band_bottom_percent": {"Ca 3d": 52, "F 2p": 3, "Se 4p": 2, "the rest": 42}, "shares_of_the_highest_filled_state_percent": {"Ca 3d": 48, "Se 4p": 4, "F 2p": 3, "the rest": 46}, "shares_of_the_lowest_empty_state_percent": {"Ca 3d": 49, "Se 4p": 5, "F 2p": 1, "the rest": 45}}, "structure": {"cell": {"a": 6.837, "c": 19.865}, "sites": [["Ca", "18f", 0.0004, 0.3245, 0.0883], ["Se", "6c", 0, 0, 0.3333], ["F", "18f", -0.0004, 0.6669, 0.1278]], "relaxed_in": "r²SCAN", "starting_structure": "a calculated one from the Alexandria database"}, "ground_state": {"method": "r²SCAN", "program": "our DFT code", "energy_above_hull_meV_per_atom": 92, "magnetic_order": "none"}, "notes_on_the_results": {"notes": ["The rest of the states lies in shells that aren't named, such as most elements' outer s, or in no orbital, as between the atoms. At the valence-band top and conduction-band bottom it is so large that the named shells are a poor description. Most metals' empty p shells aren't projected on, so their neighbours' counts and shares take in part of that weight."]}, "run_times": {"this_property": ["Our DFT code, r²SCAN single point with density of states, 2 runs (14 atoms, 5×5×5 k-mesh, 10×10×10 k-mesh for the density of states): 18 to 24 s each on 16 vCPUs (AMD EPYC).", "Of these, the runs added for the analysis of the shells (methods run: r²SCAN) used 4.8 vCPU-minutes.", "Of these, the runs added for the analysis of the band edges (methods run: r²SCAN) used 6.4 vCPU-minutes.", "A calculation may also rest on runs that weren't added for it."]}}